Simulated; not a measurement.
{"formula": "Nb4Co5Sb5", "space_group": "I-4", "property": "electric field gradients and quadrupole couplings", "method": {"name": "r²SCAN", "program": "dft", "known_error": "In our tests on 74 crystals, 83 quadrupole couplings of various elements lay typically 10% from the measured ones, and within 25% four times in five, though small ones can be far off."}, "notes": ["The gradients are for atoms at rest. Vzz is the tensor's principal value of largest size. A coupling is the size of eQVzz/h, for the isotope's tabulated quadrupole moment Q (Stone, IAEA, INDC(NDS)-0833, 2021). A site's number counts its element's sites in the structure's order.", "Spin–orbit coupling is left out, which can move the gradients at and beside Sb. In our tests it moved some heavy elements' by next to nothing, and Bi's in Bi₂Se₃ by over half."], "caution": "The crystal's structure or ground state is in some doubt; see the notes after the results.", "values": {"sites": {"Nb": {"Vzz_1e21_V_per_m2": -1.04, "asymmetry": 0.53, "isotope": "93Nb", "quadrupole_coupling_size_MHz": 8.08, "highest_NQR_line_MHz": 1.32}, "Co1": {"Vzz_1e21_V_per_m2": -0.89, "asymmetry": 0.0, "isotope": "59Co", "quadrupole_coupling_size_MHz": 9.08, "highest_NQR_line_MHz": 1.95}, "Co2": {"Vzz_1e21_V_per_m2": -2.83, "asymmetry": 0.24, "isotope": "59Co", "quadrupole_coupling_size_MHz": 28.7, "highest_NQR_line_MHz": 6.12}, "Sb1": {"Vzz_1e21_V_per_m2": 7.82, "asymmetry": 0.0, "Vzz_axis": "along c", "isotope": "121Sb", "quadrupole_coupling_size_MHz": 103, "highest_NQR_line_MHz": 30.8}, "Sb2": {"Vzz_1e21_V_per_m2": -8.32, "asymmetry": 0.76, "Vzz_axis": "at 82° to its shortest bond (to Co)", "isotope": "121Sb", "quadrupole_coupling_size_MHz": 109, "highest_NQR_line_MHz": 30.1}}}, "structure": {"cell": {"a": 9.275, "c": 5.918}, "sites": [["Nb", "8g", 0.0964, 0.199, 0.2553], ["Co", "2a", 0, 0, 0], ["Co", "8g", 0.1075, 0.7132, 0.4776], ["Sb", "2c", 0, 0.5, 0.25], ["Sb", "8g", 0.0913, 0.218, 0.7562]], "relaxed_in": "r²SCAN", "starting_structure": "a calculated one from the Open Quantum Materials Database"}, "ground_state": {"method": "r²SCAN", "program": "dft", "energy_above_hull_meV_per_atom": 0, "magnetic_order": "none"}, "notes_on_the_results": {"notes": ["By Löwdin's projections, Sb1's p orbital along the axis of Vzz holds 1.21 electrons, and the two across it 1.23 each on average; Sb2's p orbital along the axis of Vzz holds 1.25 electrons, and the two across it 1.19 each on average. These counts move charge from anions to cations, so they compare only between sites with like neighbours, and to about 0.03 electron. In our tests an imbalance of under 0.2 electron followed the gradient poorly.", "The remaining notes are on the crystal's structure and ground state.", "Without spin–orbit coupling, a narrow gap in r²SCAN of a compound of Sb, Te, Hg or Tl can be too wide as well as too narrow."]}, "run_times": {"this_property": ["r²SCAN single point with electric field gradients (14 atoms, 160 k-points): 36 s on 4 vCPUs (AMD EPYC).", "r²SCAN single point (14 atoms, 160 k-points): 50 s on 4 vCPUs (AMD EPYC).", "Together these used 5.7 vCPU-minutes."]}}